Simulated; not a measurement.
{"formula": "HgC4N2H4Br2", "space_group": "C2/m", "property": "effective masses", "method": {"name": "r²SCAN+rVV10 without spin–orbit coupling or phonons, as the bare bands' conductivity masses, averaged over each edge's carriers at 300 K", "program": "The DFT code and BoltzTraP2 26.3.1", "known_error": "In our tests against HSE06 with spin–orbit coupling, r²SCAN's mean masses were 8% off for the electrons of 12 semiconductors and 13% off for the holes of nine, which were mostly too light."}, "notes": ["The layers lie in the bc plane.", "A carrier's mass is the harmonic mean over directions.", "The distance to the next band is the least at one k-point, among the states within 0.1 eV of the edge.", "Spin–orbit coupling on its heavy atoms can change the masses markedly.", "Coordinates of k are in the reciprocal axes of the conventional cell.", "The remaining notes are on the crystal's structure and ground state.", "The gap in r²SCAN+rVV10 is typically 20 to 30% too narrow, by our tests."], "caution": "The crystal's structure or ground state is in some doubt; see the notes after the results.", "structure": {"cell": {"a": 12.265, "b": 7.67, "c": 3.905, "beta": 94.79}, "sites": [["Hg", "2a", 0, 0, 0], ["C", "8j", 0.0881, 0.4094, 0.9233], ["N", "4g", 0, 0.3207, 0], ["H", "8j", 0.159, 0.3357, 0.859], ["Br", "4i", 0.1637, 0, 0.5308]], "relaxed_in": "r²SCAN+rVV10", "starting_structure": "a measured one from the Crystallography Open Database"}, "values": {"electron_mass_mₑ": 1.8, "electron_masses_by_direction_mₑ": {"at 7° from the normal to the bc plane": 1.1, "along b": 2.2, "at 7° from c": 3.2}, "electron_mass_within_layers_mₑ": 2.6, "electron_density_of_states_mass_mₑ": 1.8, "effective_density_of_conduction_states_at_300_K_per_cm3": 6.1e+19, "conduction_bottom_at": "zone-boundary point k = (1, 0, −0.5)", "distance_to_the_next_conduction_band_eV": 0.76, "hole_mass_mₑ": 1.3, "hole_masses_by_direction_mₑ": {"at 2° from c": 0.5, "along b": 5.6, "at 2° from the normal to the bc plane": 12}, "hole_mass_within_layers_mₑ": 0.91, "hole_density_of_states_mass_mₑ": 3.1, "effective_density_of_valence_states_at_300_K_per_cm3": 1.4e+20, "valence_top_at": "Γ", "distance_to_the_next_valence_band_eV": 0.25}, "ground_state": {"method": "r²SCAN+rVV10", "program": "dft", "energy_above_hull_meV_per_atom": 249, "magnetic_order": "none"}, "notes_on_the_results": {"notes": ["The remaining notes are on the crystal's structure and ground state.", "Learned potentials relaxed some other structures of this formula and put them higher, and DFT didn't calculate them, so one may still be lower."]}, "run_times": {"this_property": ["r²SCAN+rVV10 single point with band energies, 5 runs (13 atoms, 48 k-points): from 7 s (bands at 97 k-points) to 10 s (bands at 320 k-points) on 16 vCPUs (AMD EPYC), summing to 38 s.", "BoltzTraP2, band interpolation and Boltzmann transport (13 atoms, 3 bands, 624 irreducible k-points): 7 s on 4 vCPUs (Intel Xeon).", "Together these used 11 vCPU-minutes."]}}